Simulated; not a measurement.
{"formula": "CsMnCr2O8", "space_group": "P-1", "property": "relaxed structure and formation energy", "method": {"name": "r²SCAN+U (U = 1.7 eV on Mn and 1 eV on Cr)", "program": "dft", "known_error": "On oxides and halides with a U in our tests, it missed measured formation enthalpies by 0.03 eV per atom and volumes by 1% on average. Its competing phases and elements may have used any of our builds. Put on one zero, their energies agreed within 0.13 meV per atom in nine of ten, but about one magnetic run in fifty ended in another state."}, "notes": ["A learned potential took the relaxation's first steps, and DFT finished it. No distortion of lower symmetry was looked for, except any that an order of spins or orbitals brings, so the crystal may be unstable against one.", "The hull is built from a list of measured and predicted phases of these elements, in the same method. Most of those were relaxed by a learned potential and then loosely by DFT, which in a few left the potential's cell as it was.", "The energies of the metals with a U, and of O₂, F₂ and Cl₂, each have a shift that is fitted to measured formation enthalpies.", "A label such as O1 counts that element's sites, in the structure's order.", "The formation energy is relative to bcc Cs, Mn's fitted energy, Cr's fitted energy and O₂'s fitted energy.", "Its gap is called direct or indirect in the zone of the magnetic cell, which is twice as large as the crystal's primitive cell and folds its bands.", "In our tests on oxides, the gap in r²SCAN with a U missed measured ones by 0.5 eV on average, and was about as often too wide as too narrow.", "r²SCAN+U can choose the wrong magnetic order, or give one to a crystal that really has none.", "With a U, an order of the d orbitals can distort a crystal far more than it really does."], "caution": "Some of these results are doubtful; see the notes after them.", "structure": {"cell": {"a": 5.184, "b": 5.267, "c": 8.281, "alpha": 92.24, "beta": 90.36, "gamma": 118.59}, "sites": [["Cs", "1a", 0, 0, 0], ["Mn", "1b", 0, 0, 0.5], ["Cr", "2i", 0.3406, 0.6779, 0.2967], ["O", "2i", 0.0761, 0.7551, 0.3556], ["O", "2i", 0.2712, 0.3614, 0.3546], ["O", "2i", 0.3285, 0.0674, 0.6353], ["O", "2i", 0.3392, 0.6703, 0.103]], "relaxed_in": "r²SCAN+U (U = 1.7 eV on Mn and 1 eV on Cr)", "before_relaxation": {"source": "a calculated one from the Alexandria database", "space_group": "P-3", "cell": {"a": 5.294, "c": 8.615}, "sites": [["Cs", "1a", 0, 0, 0], ["Mn", "1b", 0, 0, 0.5], ["Cr", "2d", "1/3", "2/3", 0.3014], ["O", "2d", "1/3", "2/3", 0.1118], ["O", "6g", 0.0708, 0.3371, 0.3627]]}}, "values": {"formation_energy_eV_per_atom": -1.876, "energy_above_hull_meV_per_atom": 14, "band_gap_eV": 1.47, "gap_is_direct": false, "least_direct_gap_eV": 1.52, "density_g_per_cm3": 3.52, "volume_Å3_per_atom": 16.52, "magnetic_order": "antiferromagnetic", "kind_of_order_is_decided_in_this_method": true, "net_moment_μB_per_formula_unit": 0.0, "dimensions_of_bonding": 3, "is_polar": false, "nearest_neighbours_Å": {"Cr–O": 1.6, "Mn–O": 1.9, "Cs–O": 3.14}, "neighbours": {"Cs": "12 O at 3.14 to 3.42 Å", "Mn": "6 O (2 at 1.90, 2 at 1.91 and 2 at 2.17 Å) [MnO₆ octahedron, uneven bonds]", "Cr": "4 O at 1.60 to 1.68 Å [CrO₄ tetrahedron]", "O1 and O3": "1 Cr at 1.67 to 1.68 Å, 1 Mn at 1.90 to 1.91 Å (Cr–O–Mn 143°) and 1 Cs at 3.36 to 3.42 Å", "O2": "1 Cr at 1.62 Å, 1 Mn at 2.17 Å (Cr–O–Mn 147°) and 1 Cs at 3.34 Å", "O4": "1 Cr at 1.60 Å and 3 Cs (1 at 3.14, 1 at 3.15 and 1 at 3.18 Å)"}, "shortest_distances_of_other_pairs_Å": {"Mn–Cr": 3.39, "Cs–Cr": 3.89}, "lowest_mixture_of_other_formulas": [{"formula": "CsCr3O8", "space_group": "C2/m", "share_of_atoms": 0.5, "formation_energy_eV_per_atom": -1.967, "structure_is_by_analogy": true}, {"formula": "MnO2", "space_group": "P4_2/mnm", "share_of_atoms": 0.25, "formation_energy_eV_per_atom": -1.836, "structure_is_from": "the Materials Project"}, {"formula": "Cs2Cr2O7", "space_group": "C2/c", "share_of_atoms": 0.229, "formation_energy_eV_per_atom": -1.953, "structure_is_by_analogy": true}, {"formula": "O2", "share_of_atoms": 0.021}], "energy_above_that_mixture_meV_per_atom": 14}, "notes_on_the_results": {"notes": ["The crystal's relaxation began in space group P-3 with 12 atoms in the primitive cell, and didn't keep that symmetry.", "Through its 6 O, Mn shares corners with 6 Cr. Through its 4 O, Cr shares corners with 3 Mn. That count leaves out Cs.", "The CsCr₃O₈ in the mixture lies 6 meV per atom below a measured form, which is in space group Pnma (COD 1542252).", "No other structure of this formula was found to lie lower.", "Occupations of the d shells' natural orbitals, out of 1 for each spin, with U = 1 eV on Cr and 1.7 eV on Mn: Mn, majority 0.99 × 2, 0.98, 0.95, 0.43 and minority 0.25, 0.14, 0.09, 0.07 × 2; Cr, majority 0.46, 0.44 × 2, 0.43, 0.41 and minority 0.44 × 2, 0.43, 0.41 × 2.", "The electrons with a U may settle in several states, and this is the lowest that a search found in this cell. The orbitals with a U have less symmetry than the starting structure, and the atoms were free to follow."]}, "run_times": {"relaxation_and_ground_state": ["The learned potential PET-OMat, first guess at the structure, which DFT may not use (12 atoms): 11 s on 4 vCPUs (AMD EPYC).", "r²SCAN+U single point (12 atoms, 48 k-points, spin-polarised): 35 s on 4 vCPUs (Intel Xeon).", "r²SCAN+U search for the lowest filling of the orbitals, 3 runs (spin-polarised, light settings): from 47 s (24 atoms, 12 k-points) to 4.1 min (12 atoms, 18 k-points) on 4 vCPUs (Intel Xeon), summing to 6.7 min.", "r²SCAN+U single point, 8 runs (12 atoms, spin-polarised): from 28 s (60 k-points, light settings) to 42 s (48 k-points) on 4 vCPUs (Intel Xeon), summing to 4.6 min.", "r²SCAN+U single point, 15 runs (spin-polarised): from 6 s (24 atoms, 16 k-points, light settings) to 43 s (24 atoms, 36 k-points, light settings) on 16 vCPUs, summing to 4.6 min.", "r²SCAN+U relaxation, 2 runs (12 atoms, spin-polarised): 34 s (150 k-points, 12 steps) and 42 s (60 k-points, 14 steps) on 16 vCPUs.", "r²SCAN+U single point with band energies, 2 runs (24 atoms, 112 k-points, spin-polarised): 48 s (bands at 113 k-points) and 68 s (bands at 36 k-points) on 16 vCPUs.", "Together these used 2.9 vCPU-hours."]}}